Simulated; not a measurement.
{"formula": "KLiMoO4", "space_group": "Cc", "property": "Bader charges", "method": {"name": "r²SCAN, with Bader's analysis of the density", "program": "our DFT code", "known_error": "In our tests on over 100 crystals, our DFT code's and VASP's mean charges of an element differed by 0.01 e in the median, and by about 0.3 e at most, in perchlorates, where our DFT code's match a calculation with all the electrons."}, "notes": ["A Bader charge is not an oxidation state: in a salt it's usually smaller, and in an alloy it also counts how the atoms share the space.", "Our own script averages the atoms' charges, and gives any maximum of the density on a bond between two like atoms of a non-metal or metalloid to those atoms.", "The remaining notes are on the crystal's structure and ground state.", "In a wide-gap oxide of Ti, V, Nb, Ta, Mo or W, the gap in r²SCAN is typically 0 to 15% below the measured edge of absorption, by our tests."], "structure": {"cell": {"a": 9.404, "b": 5.518, "c": 9.803, "beta": 111.67}, "sites": [["K", "4a", 0, 0.2116, 0], ["Li", "4a", 0.1203, 0.2381, 0.3702], ["Mo", "4a", 0.2455, 0.2484, 0.7469], ["O", "4a", 0.101, 0.0693, 0.7721], ["O", "4a", 0.2079, 0.4418, 0.2663], ["O", "4a", 0.2482, 0.1939, 0.5704], ["O", "4a", 0.4262, 0.1743, 0.8803]], "relaxed_in": "r²SCAN", "starting_structure": "a calculated one from the Open Quantum Materials Database"}, "values": {"mean_charges_e": {"K": 0.89, "Li": 0.9, "Mo": 2.7, "O": -1.12}, "mean_basin_volumes_Å3": {"K": 20.5, "Li": 3.0, "Mo": 11.4, "O": 19.5}}, "ground_state": {"method": "r²SCAN", "program": "our DFT code", "energy_above_hull_meV_per_atom": 0, "magnetic_order": "none"}, "notes_on_the_results": {"notes": ["The basins leave out 4% of the cell, where the density is under 0.001 electrons per bohr³."]}, "run_times": {"this_property": ["Our DFT code, r²SCAN single point with Bader charges (14 atoms, 192 k-points): 13 s on 16 vCPUs (Intel Xeon)."]}}